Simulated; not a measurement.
{"formula": "V6CrRh", "space_group": "Cmmm", "property": "electric field gradients and quadrupole couplings", "method": {"name": "r²SCAN", "program": "dft", "known_error": "In our tests on 74 crystals, none a known magnet or with a U, 83 quadrupole couplings lay typically 10% from the measured ones, but small ones can be far off, and in four salts with nearly degenerate d orbitals Fe's Mössbauer splittings were mostly 1.6 to 3 times too large."}, "notes": ["The gradients are for atoms at rest. Vzz is the tensor's principal value of largest size. A coupling is the size of eQVzz/h, for the isotope's tabulated quadrupole moment Q (Stone, IAEA, INDC(NDS)-0833, 2021). A site's number counts its element's sites in the structure's order.", "The remaining notes are on the crystal's structure and ground state.", "r²SCAN puts the magnetic metals Cr, Fe and Co too low in energy beside many of their compounds, so one that has been made can seem unstable, most of all where that element is among its competing phases."], "caution": "Some of these results are doubtful; see the notes after them.", "structure": {"cell": {"a": 5.921, "b": 8.476, "c": 4.133}, "sites": [["V", "4e", 0.25, 0.25, 0], ["V", "4h", 0.2381, 0, 0.5], ["V", "4j", 0, 0.2487, 0.5], ["Cr", "2a", 0, 0, 0], ["Rh", "2b", 0.5, 0, 0]], "relaxed_in": "r²SCAN", "starting_structure": "a calculated one from the Alexandria database"}, "values": {"sites": {"V1": {"Vzz_1e21_V_per_m2": -0.61, "asymmetry": 0.14, "Vzz_axis": "towards a neighbouring Cr", "isotope": "51V", "quadrupole_coupling_size_MHz": 0.771, "highest_NQR_line_MHz": 0.165}, "V2": {"Vzz_1e21_V_per_m2": 0.17, "asymmetry": 0.06, "Vzz_axis": "at 56° to its shortest bond (to Cr)", "isotope": "51V", "quadrupole_coupling_size_MHz": 0.215, "highest_NQR_line_MHz": 0.046}, "V3": {"Vzz_1e21_V_per_m2": -1.84, "asymmetry": 0.23, "Vzz_axis": "along a", "isotope": "51V", "quadrupole_coupling_size_MHz": 2.32, "highest_NQR_line_MHz": 0.494}, "Cr": {"Vzz_1e21_V_per_m2": 3.8, "asymmetry": 0.22, "isotope": "53Cr", "quadrupole_coupling_size_MHz": 13.8, "highest_NQR_line_MHz": 6.96}, "Rh": {"Vzz_1e21_V_per_m2": -2.96, "asymmetry": 0.88}}}, "ground_state": {"method": "r²SCAN", "program": "dft", "energy_above_hull_meV_per_atom": 23, "magnetic_order": "antiferromagnetic", "kind_of_order_is_decided_in_this_method": false}, "notes_on_the_results": {"notes": ["At V1, a coarser mesh of k-points changes the gradient by 6%.", "At V2, a coarser mesh of k-points changes the gradient by 11%.", "By Löwdin's projections, V1's d orbitals hold 3.96 electrons, and dxy + dx²−y² − (dxz + dyz)/2 − dz² is +0.01, with z along the axis of Vzz; V2's d orbitals hold 3.96 electrons, and dxy + dx²−y² − (dxz + dyz)/2 − dz² is +0.01, with z along the axis of Vzz; V3's d orbitals hold 4.06 electrons, and dxy + dx²−y² − (dxz + dyz)/2 − dz² is −0.01, with z along the axis of Vzz. These counts move charge from anions to cations, so they compare only between sites with like neighbours, and to about 0.03 electron. A positive imbalance makes Vzz more positive, but uneven p orbitals, which aren't counted, often outweigh it.", "At Cr and Rh, a coarser mesh of k-points may change the gradient by up to a quarter, or by 0.04 × 10²¹ V/m² where it is small.", "The gradients are those of the magnetic state, whose order, uneven filling of the orbitals or slight distortion can give a site a gradient or an asymmetry that the structure's symmetry forbids. Where it makes a site's atoms differ, the largest is given. Vzz runs from −0.61 to −0.57 at V1. An NQR line leaves out the hyperfine field of that order, which would split it.", "Where the asymmetry is near 1, Vzz's sign and axis say little.", "The remaining notes are on the crystal's structure and ground state.", "The magnetic order is undecided, since the lowest states are too close to rank with confidence. Only some starts reach its moments, and DFT often gives such a metal moments that the real one lacks, so this one's may not be real.", "In its magnetic order, a distortion strains the crystal by up to 0.6%, which is averaged out in the structure that is given."]}, "run_times": {"this_property": ["r²SCAN single point with electric field gradients, 2 runs (16 atoms, spin-polarised): 2.4 min (448 k-points) and 4.7 min (900 k-points) on 16 vCPUs (AMD EPYC).", "r²SCAN single point (16 atoms, 432 k-points, spin-polarised): 3.0 min on 16 vCPUs (AMD EPYC).", "Together these used 2.7 vCPU-hours."]}}